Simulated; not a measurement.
{"formula": "MgCo2", "space_group": "P6_3/mmc", "property": "orbital make-up of the electronic states", "method": {"name": "r²SCAN, with Löwdin's projections of the states", "program": "our DFT code", "known_error": "In our tests on 61 crystals, our DFT code and VASP agreed within 0.05 eV on a centre and 1 point on a share nine times in ten, but another choice of orbitals often changes a share by 10 to 60% of itself, and typically moves a centre by 0.1 eV, or by 0.3 for an early metal's d and 0.7 for a metal's p."}, "notes": ["Our DFT code projects the states on free atoms' orbitals, made orthogonal by Löwdin's method, and our own script averages over energy, so counts and shares are approximate.", "A shell's centre is the mean energy of the middle 80% of its filled states, over all its element's atoms, and its marks are the means around their 10% and 90% points. Its count includes its share of the bonds, so a formally empty shell has one too.", "Energies are from the Fermi level, and states are counted down to −12 eV. A shell may have gaps between its marks, so its centre is a mean and needn't be a level. Weight in a distant band can pull a mark far out, and the centre too.", "Densities of states are of both spins, and are converged to about 5%, except beside narrow peaks and in dips. Those at the Fermi level are averaged over about 0.1 eV, so beside a steep edge they take in its tail.", "The rest of the states lies in shells that aren't named, such as most elements' outer s, or in no orbital, as between the atoms. Most metals' empty p shells aren't projected on, so their neighbours' counts and shares take in part of that weight.", "The remaining notes are on the crystal's structure and ground state.", "r²SCAN puts the magnetic metals Cr, Fe and Co too low in energy beside many of their compounds, so one that has been made can seem unstable, most of all where that element is among its competing phases.", "r²SCAN can give a metal moments that are too large, or that the real one lacks, and can choose the wrong order."], "values": {"filled_shells": {"Co 3d": {"electrons_per_atom": 7.9, "centre_eV": -2.69, "lower_mark_eV": -4.4, "upper_mark_eV": -0.9}}, "states_at_the_fermi_level_per_eV_per_atom": 0.78, "mean_states_per_eV_per_atom_in_ranges_from_the_fermi_level": {"−1.5 to 0 eV": 0.78, "−0.3 to 0 eV": 0.79, "0 to 0.3 eV": 0.84, "0 to 1.5 eV": 0.87}, "shares_at_the_fermi_level_percent": {"Co 3d": 78, "the rest": 22}, "states_at_the_fermi_level_per_eV_per_atom_of_its_element": {"Co 3d": 0.92}}, "structure": {"cell": {"a": 4.82, "c": 7.868}, "sites": [["Mg", "4f", "1/3", "2/3", 0.0621], ["Co", "2a", 0, 0, 0], ["Co", "6h", 0.8305, 0.661, 0.25]], "relaxed_in": "r²SCAN", "starting_structure": "a calculated one from the Materials Project"}, "ground_state": {"method": "r²SCAN", "program": "our DFT code", "energy_above_hull_meV_per_atom": 24, "magnetic_order": "ferromagnetic"}, "notes_on_the_results": {"notes": ["Within 1.5 eV of the Fermi level the density of states, per eV and atom and averaged over about 0.1 eV, is highest (1.37) at the lower end of that range. Within 1.5 eV of the Fermi level it is lowest (0.49) at −0.60 eV.", "The remaining notes are on the crystal's structure and ground state.", "Another structure of this formula, in space group P6_3/mmc too but with its atoms arranged differently, lies 5 meV per atom below the crystal."]}, "run_times": {"this_property": ["Our DFT code, r²SCAN single point with density of states (12 atoms, 405 k-points, 2,304-point k-mesh for the density of states, spin-polarised): 32 s on 16 vCPUs (AMD EPYC)."]}}